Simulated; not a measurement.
{"formula": "FeSn(PO4)2", "space_group": "P2_1/m", "property": "effective masses", "method": {"name": "r²SCAN+U without spin–orbit coupling or phonons, as the bare bands' conductivity masses, averaged over each edge's carriers at 300 K", "program": "The DFT code and BoltzTraP2 26.3.1"}, "notes": ["A carrier's mass is the harmonic mean over directions.", "The distance to the next band is the least at one k-point, among the states within 0.1 eV of the edge.", "The masses are averaged over magnetic domains.", "The moments are held in their order, which a real crystal may have lost at 300 K. Another order, even of nearly the same energy, can halve or double a heavy mass.", "Values are capped at 50 mₑ. A heavier mass is only rough, and the interpolation's noise can make it far too light.", "These masses can depend strongly on the U, and with the same U two codes differed by a quarter in one of our tests. Real carriers in such a crystal may hop as small polarons, which are left out.", "The remaining notes are on the crystal's structure and ground state.", "In our tests on oxides, the gap in r²SCAN with a U missed measured ones by 0.5 eV on average, and was about as often too wide as too narrow.", "r²SCAN+U can choose the wrong magnetic order, or give one to a crystal that really has none."], "caution": "Some of these results are doubtful; see the notes after them.", "structure": {"cell": {"a": 4.945, "b": 5.937, "c": 9.886, "beta": 91.1}, "sites": [["Fe", "2e", 0.0696, 0.25, 0.2262], ["Sn", "2e", 0.4319, 0.25, 0.7233], ["P", "2e", 0.6102, 0.25, 0.4117], ["P", "2e", 0.865, 0.25, 0.9091], ["O", "2e", 0.1643, 0.25, 0.8717], ["O", "2e", 0.3093, 0.25, 0.3898], ["O", "2e", 0.6823, 0.25, 0.5637], ["O", "2e", 0.8418, 0.25, 0.0598], ["O", "4f", 0.2911, 0.5503, 0.1618], ["O", "4f", 0.2476, 0.5443, 0.6567]], "relaxed_in": "r²SCAN+U (U = 2.5 eV on Fe)", "starting_structure": "a calculated one from the Materials Project"}, "values": {"electron_mass_mₑ": 0.62, "electron_masses_by_direction_mₑ": {"along b": 0.43, "at 15° from c": 0.75, "at 15° from the normal to the bc plane": 0.84}, "electron_density_of_states_mass_mₑ": 0.62, "effective_density_of_conduction_states_at_300_K_per_cm3": 1.2e+19, "distance_to_the_next_conduction_band_of_its_spin_eV": 0.95, "hole_mass_mₑ": "over 50", "hole_masses_by_direction_mₑ": {"along b": "over 50", "at 10° from a": "over 50", "at 10° from the normal to the ab plane": "over 50"}, "hole_density_of_states_mass_mₑ": 31, "effective_density_of_valence_states_at_300_K_per_cm3": 4.3e+21, "distance_to_the_next_valence_band_of_its_spin_eV": 0.0}, "ground_state": {"method": "r²SCAN+U", "program": "dft", "energy_above_hull_meV_per_atom": 29, "magnetic_order": "antiferromagnetic"}, "notes_on_the_results": {"notes": ["Holes: 420 mₑ along b, 620 at 10° from a and 1300 at 10° from the normal to the ab plane, with a harmonic mean of 630. Their density-of-states mass, with all bands and valleys, is 31.0 mₑ. At the edge's own wavevector, the next band of its spin lies 0.01 eV lower. Among the states within 0.1 eV of the edge, that vertical distance falls to zero.", "The magnetic cell is twice as large as the crystal's primitive cell. That folds the bands, so the next band can be the same one, brought from another wavevector."], "on_the_method": {"known_error": "We have no test on magnets or on bands as narrow as its holes', whose masses depend strongly on the functional and the U, and whose real carriers often hop as small polarons."}}, "run_times": {"this_property": ["r²SCAN+U single point with band energies, 7 runs (48 atoms, 64 k-points, spin-polarised): from 38 s (bands at 7 k-points) to 5.2 min (bands at 320 k-points) on 16 vCPUs (AMD EPYC), summing to 19 min.", "BoltzTraP2, band interpolation and Boltzmann transport (48 atoms, 6 bands, 534 irreducible k-points): 20 s on 4 vCPUs (AMD EPYC).", "Together these used 5.1 vCPU-hours."]}}